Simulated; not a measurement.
{"formula": "C5H4MgN2O5", "space_group": "P2_1", "property": "refractive index and optical absorption", "method": {"name": "r²SCAN+rVV10 by independent particles, moved to HSE06's gap, without excitons, local fields, phonons or spin–orbit coupling", "program": "dft", "known_error": "In our tests on 54 crystals with direct gaps over 1.2 eV, it missed the refractive index measured below the gap by 3% on average, while Abbe numbers were about a quarter too high, and absorption near the edge was often only half the measured."}, "notes": ["Local fields would lower the index and the absorption most for light polarised perpendicular to its layers. In our tests on four layered semiconductors, that index less the one within the layers was 0.2 to 0.6 too high, so a large birefringence may be half the real one, and a small one many times too small or of the wrong sign.", "Coordinates of k are in the reciprocal axes of the conventional cell.", "The remaining notes are on the crystal's structure and ground state.", "The gap in r²SCAN+rVV10 is typically 20 to 30% too narrow, by our tests."], "values": {"refractive_index_at_long_wavelengths": 1.71, "electronic_permittivity": 2.93, "refractive_index_at_589_nm": 1.75, "refractive_index_at_589_nm_by_polarisation": {"along b": 1.57, "at 58° from c": 1.78, "at 29° from a": 1.88}, "birefringence_at_long_wavelengths": 0.271, "birefringence_at_589_nm": 0.307, "abbe_number": 25, "onset_of_direct_absorption_at_1_per_μm_eV": 4.68, "onset_above_band_gap_eV": 0.06, "onset_of_direct_absorption_at_10_per_μm_eV": 4.69, "direct_absorption_at_589_nm_per_μm": 0, "efficiency_of_an_ideal_solar_cell_0.5_μm_thick_by_direct_absorption_percent": 0.0}, "structure": {"cell": {"a": 7.001, "b": 7.41, "c": 7.285, "beta": 118.68}, "sites": [["Mg", "2a", 0.21, 0.0005, 0.3425], ["C", "2a", 0.0596, 0.6748, 0.058], ["C", "2a", 0.1274, 0.2858, 0.6001], ["C", "2a", 0.1581, 0.1817, 0.9588], ["C", "2a", 0.2343, 0.2272, 0.8213], ["C", "2a", 0.5046, 0.1403, 0.1237], ["O", "2a", 0.0423, 0.8784, 0.4714], ["O", "2a", 0.0755, 0.5901, 0.9172], ["O", "2a", 0.2218, 0.2389, 0.4959], ["O", "2a", 0.2211, 0.7524, 0.2102], ["O", "2a", 0.4805, 0.4618, 0.4262], ["N", "2a", 0.3282, 0.1251, 0.1444], ["N", "2a", 0.454, 0.1976, 0.9305], ["H", "2a", 0.3299, 0.6165, 0.7572], ["H", "2a", 0.3782, 0.3796, 0.4396], ["H", "2a", 0.3976, 0.5701, 0.3582], ["H", "2a", 0.4363, 0.7191, 0.1228]], "relaxed_in": "r²SCAN+rVV10", "starting_structure": "a measured one from the Crystallography Open Database"}, "ground_state": {"method": "r²SCAN+rVV10", "program": "dft", "energy_above_hull_meV_per_atom": 123, "magnetic_order": "none"}, "notes_on_the_results": {"notes": ["Every transition is moved up by 0.87 eV, which makes the least direct gap 4.68 eV, as in HSE06. The band gap in HSE06 is 4.61 eV, and without phonons nothing is absorbed between the two.", "The transition across r²SCAN+rVV10's least direct gap, at a point near k = (0.4, 0.03, −0.59), is weak: its Kane energy 2|p|²/m is 0.28 eV, as a mean over polarisations. The first transition at that point whose mean Kane energy is 1 eV or more lies 0.15 eV higher. But absorption is strong just above that gap, so the transition across the least direct gap doesn't describe the edge.", "The polarisations' onsets lie close together: their spread, from where one reaches 1 per μm to where all do, is 0.05 eV.", "Up to 12 eV, the mean ε₂, smoothed, has peaks of 5.4 at 4.8 eV, 5.3 at 6.2 eV, 1.1 at 7.6 eV and 1.7 at 8.9 eV.", "The onsets share the error of HSE06's gap. In our tests on crystals other than halides to which it gave 4 to 6 eV, HSE06 missed 14 measured band gaps by 0.4 eV on average, nearly always too narrow, and 28 edges of absorption by as much, either way."]}, "run_times": {"this_property": ["HSE06 single point with band energies (34 atoms, 20 k-points, bands at 9 k-points): 48 s on 16 vCPUs (AMD EPYC).", "r²SCAN+rVV10 single point with independent-particle optics, 2 runs (34 atoms, 60 k-points): 26 s (1 k-point for the optics, 52 empty bands) and 3.1 min (82 empty bands) on 16 vCPUs (AMD EPYC).", "Together these used 69 vCPU-minutes."]}}